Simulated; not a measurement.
{"formula": "BaMgO2", "space_group": "Cmcm", "property": "point defect", "of": {"defect": "F on O's site", "site": ["O", "4c", 0, 0.6887, 0.25]}, "method": {"name": "HSE06 supercell at one k-point, with the atoms held where r²SCAN left them after a search in PBEsol, and corrected for its size", "program": "VASP 6.6.1, with our DFT code for the band gap and the permittivities, and pydefect 0.10.1 for the correction"}, "notes": ["Charges from +1 to −1 were calculated, in a supercell of 48 atoms whose images lie 10.0 Å apart. There, at one mean-value k-point, away from Γ, VASP relaxed eleven defect structures with PBEsol, and then, with r²SCAN, the best at each charge that the defect held. A relaxation stops, often at its first step in the second functional, once it is predicted to gain under 4 meV more in the first or 8 meV in the second, and that gain is counted. One that runs out of steps may have up to 50 meV left. The size correction (after Kumagai and Oba) uses a static permittivity of 13 to 21 by axis. Of two sites it is on the one that is lowest at a charge of +1, by 0.05 eV in PBEsol. Its other charges were started only there, and on another site its levels may differ.", "Only the nearest neighbours are listed, so longer bonds may be left out.", "The remaining notes are on the crystal's structure and ground state.", "The gap in r²SCAN is typically 20 to 30% too narrow, by our tests."], "caution": "Some of these results are doubtful; see the notes after them.", "structure": {"cell": {"a": 3.484, "b": 12.075, "c": 5.985}, "sites": [["Ba", "4c", 0, 0.3717, 0.25], ["Mg", "4c", 0, 0.1039, 0.25], ["O", "4a", 0, 0, 0], ["O", "4c", 0, 0.6887, 0.25]], "relaxed_in": "r²SCAN", "starting_structure": "a calculated one from the Open Quantum Materials Database"}, "values": {"host_band_gap_eV": 4.68, "stable_charges": [1, 0], "transition_levels": [{"charges": "+1/0", "above_valence_band_eV": 4.65, "below_conduction_band_eV": 0.03, "kind": "shallow donor"}]}, "ground_state": {"method": "r²SCAN", "program": "our DFT code", "energy_above_hull_meV_per_atom": 72, "magnetic_order": "none"}, "notes_on_the_results": {"notes": ["VASP then ran HSE06 on three of the defect's structures and on the perfect cell, with the atoms held. Those are the states that were stable in r²SCAN or might become so, and the hybrid hasn't tested any other charge. The valence-band top is the perfect cell's highest level, moved by r²SCAN's step from its k-point to the true top, and the gap of 4.7 eV is HSE06's by our DFT code.", "As the Fermi level rises through the gap, the defect's charge goes from +1 to 0. (+1/0) is shallow: no deeper state of its electron was found, and a hydrogen-like model with a calculated band mass of 0.53 free-electron masses binds it by roughly 0.03 eV. No negative state was found to be stable in the gap (though the crossing (+1/−1) lies only 0.11 eV inside the conduction band).", "Counting from the valence-band top, the study from r²SCAN's energies, in the same gap, has (+1/0) shallow, about 0.03 eV from the conduction-band bottom by a hydrogen-like model.", "At a charge of +1, it has 2 Mg at 2.10 Å and 2 Ba at 3.00 Å, where O had 2 Mg at 2.02 Å and 2 Ba at 2.81 Å.", "In HSE06 some of the charge is in a band at a charge of 0, so that state is left out.", "At a charge of −1 the extra electrons spread widely from each of the search's usual starting structures that settled in PBEsol, whose conduction band lies too low. So three distorted starting structures were relaxed again at a k-point where that band lies 0.92 eV higher. The lowest structure that kept those electrons localised was relaxed in r²SCAN at the usual k-point, and kept them there too.", "These further numbers aren't settled. A state at a charge of 0 isn't counted, since some of the charge is in a band. If it is counted, then by HSE06's own states, at +1, 0 and −1, (+1/0) lies 0.19 eV below the conduction-band bottom. The energy of so spread an electron depends on the cell. At its one k-point, the perfect crystal's lowest empty level lies 0.14 eV above the conduction-band bottom, and the electron gains up to 0.17 eV by exchange with itself.", "A shallow level's depth isn't the hybrid's own, since the model takes its mass and permittivity from the study in r²SCAN. HSE06 often makes so wide a gap too narrow, by a few tenths of an eV or, in the widest, by over 2 eV, so levels may lie further from one edge or both than is given, and one just inside the true gap may be missed.", "The remaining notes are on the crystal's structure and ground state.", "The crystal's relaxation began in space group Pnma with 16 atoms in the primitive cell, and ended within 0.03 Å of the higher symmetry of space group Cmcm.", "Another structure of this formula, one from the Materials Project in space group P3_121, lies 17 meV per atom below the crystal."], "on_the_method": {"known_error": "Twenty donors' levels were 0.13 eV from measured ones on average, but the eight deeper than 0.1 eV were 0.3 off and the worst 1.2."}}, "run_times": {"this_property": ["Our DFT code, r²SCAN single point (8 atoms, 80 k-points): 7 s on 4 vCPUs (Intel Xeon).", "Our DFT code, HSE06 single point with band energies (8 atoms, 48 k-points, bands at 1 k-point): 15 s on 16 vCPUs (Intel Xeon).", "Our DFT code, r²SCAN single point with band energies (8 atoms, 162 k-points, bands at 4 k-points): 9 s on 4 vCPUs (Intel Xeon).", "Our DFT code, r²SCAN DFPT Γ-point phonons, permittivity and Born charges with their ground state (8 atoms, 80 k-points, further k-points of its own for the field's response): 12 s on 16 vCPUs (AMD EPYC).", "pydefect, finite-size charge corrections, 14 runs: 1 to 3 s each on 4 vCPUs, summing to 27 s.", "Its runs, timed or not, include those on the perfect crystal, and the semilocal search for the defect's structures."]}}